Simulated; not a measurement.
{"formula": "SnP4O11", "space_group": "Cmce", "property": "surface energy and band edges", "of": {"face": "(1 1 0)", "termination": "O (out of PO2), with PO (out of PO2) at 0.98 Å and PO2 at 1.23 Å beneath it as cut"}, "method": {"name": "r²SCAN on a slab, with HSE06 for the band edges that are marked so", "program": "dft", "known_error": "In our tests on ten faces, ionisation energies were on average 0.4 eV off in HSE06 and 0.8 in r²SCAN, and up to 1.1 and 1.7 too low (MgO), and seven faces' affinities 0.3 and 0.4 eV off on average, and up to 0.9 and 1.2; the surface energy is untested."}, "notes": ["The cut parts groups that share a corner in the crystal, and leaves the bridging O on only one of them. Such a face may bond again in a way that wasn't found, and lie much lower.", "The band edges are the crystal's own, and leave out the face's states in the gap.", "The cut isn't flat, but goes round some atoms.", "The cut breaks 3.6 Sn–O (2.37 to 2.46 Å) and 1.8 P–O (1.64 Å) bonds per nm², for the two new faces together.", "The slab is bare and stoichiometric. A learned potential (PET-OMat) chose its cut and starting positions, from which r²SCAN relaxed it, with its middle held. A reconstruction may have been missed.", "The values leave out spin–orbit coupling.", "The remaining notes are on the crystal's structure and ground state.", "The gap in r²SCAN is typically 20 to 30% too narrow, by our tests."], "caution": "Some of these results are doubtful; see the notes after them.", "structure": {"cell": {"a": 13.176, "b": 12.466, "c": 12.106}, "sites": [["Sn", "8f", 0, 0.2175, 0.0155], ["P", "8d", 0.2041, 0, 0], ["P", "8f", 0, 0.0601, 0.2708], ["P", "16g", 0.1642, 0.0837, 0.6718], ["O", "8e", 0.25, 0.3689, 0.25], ["O", "8f", 0, 0.0887, 0.3881], ["O", "8f", 0, 0.139, 0.1794], ["O", "16g", 0.095, 0.0215, 0.7555], ["O", "16g", 0.1159, 0.1703, 0.6101], ["O", "16g", 0.1524, 0.1046, 0.9951], ["O", "16g", 0.2157, 0.0074, 0.3967]], "relaxed_in": "r²SCAN", "starting_structure": "a calculated one from the Materials Project", "slab": {"atoms": 192, "thickness_A": 27.2, "surface_cell": {"a": 9.07, "b": 12.11, "gamma": 90.0}}}, "values": {"surface_energy_J_per_m2": 0.45, "ionisation_energy_eV": 7.94, "electron_affinity_eV": 2.92, "ionisation_energy_hse06_eV": 8.44, "electron_affinity_hse06_eV": 2.62, "gap_at_face_eV": 3.57, "filled_surface_states_above_valence_top_eV": 0.11, "empty_surface_states_below_conduction_bottom_eV": 1.34, "tensile_surface_stress_averaged_over_directions_N_per_m": 0.2, "outer_atoms_move_out_from_slab_middle_A": {"O": 0.0}}, "ground_state": {"method": "r²SCAN", "program": "dft", "energy_above_hull_meV_per_atom": 25, "magnetic_order": "none"}, "notes_on_the_results": {"notes": ["The surface stress isn't converged with thickness: a thinner slab gives 0.5 N/m.", "The remaining notes are on the crystal's structure and ground state.", "The crystal's relaxation began in space group P2_1/c with 64 atoms in the primitive cell, and ended within 0.03 Å of the higher symmetry of space group Cmce."]}, "run_times": {"this_property": ["The learned potential PET-OMat, first guess at the structure, which DFT may not use (64 atoms): 35 s on 4 vCPUs (AMD EPYC).", "The learned potential PET-OMat, screening and relaxations of candidate slabs, 4 runs: from 4.4 min (at most 128 atoms, 1 face) to 23 min (at most 200 atoms, 6 faces) on 16 vCPUs (AMD EPYC), summing to 53 min.", "r²SCAN relaxation in a fixed cell, 5 runs (4 k-points, cell with vacuum): from 76 s (192 atoms, 8 steps) to 7.5 min (192 atoms, 12 steps) on 16 vCPUs, summing to 18 min.", "r²SCAN single point, 10 runs: from 9 s (64 atoms, 18 k-points) to 2.1 min (192 atoms, 4 k-points, cell with vacuum) on 16 vCPUs, summing to 9.2 min.", "r²SCAN single point with band energies, 4 runs: from 12 s (64 atoms, 8 k-points, bands at 1 k-point) to 6.5 min (192 atoms, 6 k-points, bands at 14 k-points, cell with vacuum) on 16 vCPUs, summing to 8.9 min.", "HSE06 single point with band energies (64 atoms, 8 k-points, bands at 1 k-point): 24 s on 32 vCPUs (AMD EPYC).", "HSE06 single point, 2 runs (128 atoms, cell with vacuum): 83 s (1 k-point) and 94 s (2 k-points) on 16 vCPUs.", "Together these used 25 vCPU-hours.", "These runs were for 3 cuts of its faces together."]}}